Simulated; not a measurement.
{"fragment": "Al(CH3CH(CH2)CH3)3Br", "formula": "AlC12H27Br", "abbreviations": {"CH3CH(CH2)CH3": "isobutyl, C4H9"}, "face": "Al₃Ta(110)", "about": "Part of a network of reactions for the thermal atomic layer deposition of Al3Ta on itself. The slab was cut from the crystal at rev-vdW-DF2's lattice (a = 3.846, c = 8.550 Å), and is 8.1 Å thick, with its lowest 57% of atoms held and Al outermost. In rev-vdW-DF2 it had the lowest surface energy of 23 endings of 9 low-index faces that aren't polar, each in its smallest cell, at chemical potentials midway between those of the film's equilibria with its two neighbouring solids. In rev-vdW-DF2's tests of this slab with Cl, CO and an adatom, a finer k-mesh than the energies' moved an energy of adsorption by up to 0.01 eV (0.7%), a wider cell (where the site was the same) by 0.01 eV (0.6%), and more held layers by 0.04 eV (2.3%), where the percentages are of those energies' mean size.", "method": "Plane-wave PAW DFT. rev-vdW-DF2 made the structures and vibrations, from starts that learned potentials proposed, and r²SCAN+rVV10, optB88-vdW and RPBE are single points on those structures. optB88-vdW is close kin to rev-vdW-DF2, so their agreement shows little, and RPBE has no dispersion, so it binds large fragments too weakly. A star marks what is adsorbed. Each fragment is alone in its cell on a clean face, where a film that grows is crowded and rough. Energies are electronic, with no zero-point energy unless they say so. The slab is Al88Ta24, with its lowest 64 atoms held, in a cell of 1.86 nm² by 30 Å, with a dipole correction. Its k-mesh is 2×2 shifted for structures and 3×3 shifted for energies, which are extrapolated from a Gaussian smearing of 0.2 eV. Each energy had a search for lower electronic states. rev-vdW-DF2's also tested for a magnet, and the other methods have spin only where it found one. Free molecules and solids were relaxed in rev-vdW-DF2 too, in cells and meshes of their own, and each method has one cutoff for them and the slab. Atoms count as bonded within 1.22 times the sum of their covalent radii plus 0.1 Å, and hollows of different stacking aren't told apart. Wavenumbers are with the slab held still, so by the reduced mass the stretch of a bond to one of its atoms is too low, by up to about half where that atom is much the lighter.", "search": "The learned potential PET-MAD relaxed 112 starts, which were made by docking it at random sites. It then tried 96 changes to the lowest. Another learned potential relaxed 144 more starts. DFT relaxed 4 of the proposed structures.", "known_errors": ["Against 9 binding energies of H, O and small molecules on Ru, Rh and Ir, derived from measurements, the mean absolute error was 0.33 eV (29% of the mean size) in rev-vdW-DF2, 0.49 (43%) in r²SCAN+rVV10, 0.33 (29%) in optB88-vdW and 0.29 (25%) in RPBE. In rev-vdW-DF2, all of them were too strong. RPBE's error is mostly that of NH₃ and two alkanes, which it binds too weakly or not at all. In rev-vdW-DF2, 7 differences between them of over 0.2 eV (0.61 on average) were 25% off, and 100% had the right sign. So rev-vdW-DF2 missed our pass mark (0.2 eV and 25%, with differences under 50% off and 85% right in sign). Trends between faces are barely tested. No measured case had a halogen, a precursor or a large ligand, or was on Mo or a compound.", "In all 26 whole reactions that were checked against tabulated enthalpies (of metal halides, carbonyls and RuO₄), all four methods put the way from the gaseous precursor to the film too far uphill, by a mean 1.6 to 1.9 eV a molecule (47% to 57% of the mean size). Their spread doesn't show this error, and how it's shared among the steps is unknown.", "A random 75 early fragments were searched again, about three times as hard and from another seed. In rev-vdW-DF2 that found a state over 0.1 eV lower (3% of a mean formation energy) in 6 of them, by at most 0.8 eV. The larger ones among them had had about 50 to 65 starts on PET-MAD, where later ones have 112."], "first_starts_that_became_something_else_on_PET-MAD": {"Al(CH3CH(CH2)CH3)3* + Br*": 8, "Al(CH3CH(CH2)CH3)2Br* + CH3CH(CH2)CH3*": 7, "Al(CH3CH(CH2)CH3)2* + CH3CH(CH2)CH3* + Br*": 6}, "formation_energy_eV": {"reaction": "Al(solid) + HBr(g) + 12 CH4(g) → Al(CH3CH(CH2)CH3)3Br* + 11 H2(g)", "rev-vdW-DF2": 4.87, "r²SCAN+rVV10": 5.76, "optB88-vdW": 4.38, "RPBE": 8.42, "range": "4.04 eV, 69% of their mean size (1.38 eV without RPBE)", "signs": "agree"}, "in_rev-vdW-DF2": {"bonded": "Br to 1 Al", "bonds_to_the_slab_Å": {"Br2–Al(s)": [2.52]}, "own_bonds_Å": {"Al1–Br2": 2.6, "Al1–C3": 2.04, "C3–C6": 1.52, "C6–C8": 1.53, "C6–C12": 1.53, "Al1–C16": 2.0, "C16–C19": 1.53, "C19–C21": 1.53, "C19–C25": 1.53, "Al1–C29": 1.99, "C29–C32": 1.54, "C32–C34": 1.53, "C32–C38": 1.53}, "bader_charge_e": -0.93, "bader_charges_e": {"Al1": 2.24, "Br2": -0.81, "C3": -0.63, "C6": 0.08, "C8": 0.03, "C12": 0.02, "C16": -0.64, "C19": 0.08, "C21": 0.01, "C25": 0.02, "C29": -0.66, "C32": 0.09, "C34": 0.03, "C38": 0.02}, "work_function_eV": {"clean": 4.01, "with_it": 4.34}, "largest_move_of_a_slab_atom_Å": 0.15, "poses_and_their_eV_above_it_on_the_structures_mesh": [["Br to 1 Al", 0.0], ["Br to 1 Al", 0.08]], "structure_Å": "Al1 0.00 0.00 3.95; Br2 1.01 -1.99 2.62; C3 -1.62 0.20 2.73; H4 -1.93 -0.83 2.43; H5 -1.03 0.68 1.90; C6 -2.82 1.07 3.08; H7 -3.44 1.23 2.15; C8 -3.76 0.38 4.07; H9 -3.26 0.23 5.04; H10 -4.07 -0.61 3.69; H11 -4.66 0.99 4.24; C12 -2.40 2.46 3.55; H13 -3.28 3.11 3.71; H14 -1.74 2.95 2.82; H15 -1.85 2.40 4.51; C16 1.23 1.55 3.68; H17 0.82 2.16 2.84; H18 1.11 2.20 4.57; C19 2.74 1.35 3.44; H20 2.85 0.81 2.47; C21 3.48 2.69 3.32; H22 3.03 3.33 2.54; H23 3.42 3.24 4.28; H24 4.55 2.55 3.08; C25 3.39 0.48 4.52; H26 2.95 -0.52 4.55; H27 3.26 0.94 5.51; H28 4.47 0.37 4.33; C29 -0.07 -0.77 5.78; H30 0.03 0.08 6.47; H31 0.88 -1.34 5.90; C32 -1.23 -1.67 6.26; H33 -2.16 -1.07 6.25; C34 -1.00 -2.14 7.70; H35 -0.09 -2.77 7.75; H36 -0.86 -1.29 8.38; H37 -1.85 -2.75 8.07; C38 -1.46 -2.87 5.33; H39 -2.27 -3.51 5.70; H40 -1.71 -2.55 4.31; H41 -0.55 -3.49 5.27; Al(s) 0.57 -1.91 0.14"}, "run_times": ["a search for a fragment's poses with the learned potential PET-MAD (153 atoms): 2,413 s on 16 vCPUs (Intel Xeon).", "relaxations with a learned potential, and not DFT (153 atoms): 38 s on one shared H100.", "rev-vdW-DF2 relaxation of a slab, 5 runs (112 to 153 atoms): 74 to 1,489 s each on 16 vCPUs (AMD EPYC, Intel Xeon).", "rev-vdW-DF2 single point on a slab, with a search for lower electronic states, 2 runs (112 atoms): 42 to 542 s each on 16 vCPUs (AMD EPYC, Intel Xeon).", "r²SCAN+rVV10 single point on a slab, with a search for lower electronic states, 2 runs (112 to 153 atoms): 634 to 738 s each on 16 vCPUs (Intel Xeon).", "optB88-vdW single point on a slab, with a search for lower electronic states, 2 runs (112 to 153 atoms): 254 to 678 s each on 16 vCPUs (Intel Xeon).", "RPBE single point on a slab, with a search for lower electronic states, 2 runs (112 to 153 atoms): 93 to 232 s each on 16 vCPUs (AMD EPYC, Intel Xeon).", "a run of the DFT code that needed more memory (153 atoms): 368 s on 16 vCPUs (AMD EPYC).", "rev-vdW-DF2 single point on a slab, with a search for lower electronic states (153 atoms): 716 s on 32 vCPUs (Intel Xeon).", "rev-vdW-DF2 force constants of an adsorbate by finite differences in the DFT code, 7 runs (153 atoms): 1,243 to 4,291 s each on 16 vCPUs (AMD EPYC, Intel Xeon)."]}